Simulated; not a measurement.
{"material": "amorphous SiO₂/largely crystalline HfO₂ with an oxide layer of 75% Lu and 25% Ba", "family": "dipole layers between amorphous silica and largely crystalline hafnia", "design": {"dopant": "Lu", "codopant": "Ba", "share": 25}, "added_cations_1e14_per_cm2": {"Ba": 1.81, "Lu": 5.44}, "method": "Learned potentials made this structure. NEP89 quenched the two films, and PET-MAD relaxed them, and then, with every mass set to 25 u, melted the middle of the stack at 5000 K, held it at 3200 K for 4.5 ps, cooled it to 1400 K in 9 ps and then to 100 K, and relaxed it. r²SCAN at 500 eV (PAW, Γ point, dipole correction) then relaxed it for up to 12 steps, towards 0.12 eV/Å. Atoms tagged 0 stayed where the potentials put them, and those tagged 2 moved as one body. The undoped stacks' and crystalline oxides' values were calculated beforehand in the DFT code, with the same PAW files. A threshold shift is the vacuum step of a blank, which is the same stack with a layer of HfO₂, less this stack's.", "check_against_measurements": "This method missed its check: for six elements, differences between mean shifts were 0.32 V off, where 0.25 was allowed and predicting no change gives 0.44. That supports a large change's direction, and not its size. The other quantities are unchecked. No measured shift was compared for Ba. No measured shift was compared for Lu.", "limits": "There is no silicon channel, gate metal or fixed charge, and the layer was put at the interface by hand. The potentials have no explicit long-range electrostatics. PET-MAD's energies favour large dipoles more than r²SCAN's do, so it probably exaggerates differences between layers. The slab's free faces can set its gap. The melt's height is fixed by an assumed volume for each oxide, which the added thickness mostly repeats.", "note": "This is one small glass. Its step scatters from glass to glass by 0.6 to 1.2 V, depending on the layer, so only the mean of many is a prediction. A state's shares are as the DFT code divides it among the atoms, and another division would give other shares.", "zero_of_the_shifts": "The blank only adds HfO₂ to HfO₂, which should shift nothing, yet its vacuum step lies 0.26 ± 0.05 V from that of the stack with no layer, for an unknown cause. So the zero of these shifts is unsure by about that much, and those from the blank were mostly more negative than the measured ones.", "threshold_shift_of_all_cells_V": {"mean": -0.548, "standard_error": 0.073, "cells": 128, "mean_from_the_stack_with_no_layer": -0.284}, "r2SCAN": {"vacuum_step_hafnia_less_silica_eV": -0.615, "slab_gap_eV": 3.906, "highest_filled_state_shares": {"Si": 0.0, "O": 0.93, "Hf": 0.04, "Lu": 0.03, "Ba": 0.0}, "lowest_empty_state_shares": {"Si": 0.06, "O": 0.64, "Hf": 0.08, "Lu": 0.13, "Ba": 0.1}, "threshold_shift_V": -0.911, "largest_force_left_eV_per_angstrom": 0.102, "dopants": {"Ba": {"effective_coordination_number": 6.91, "oxygen_bond_angstrom": 2.818, "share_of_its_oxygens_on_Si": 0.54, "share_of_its_oxygens_on_Hf": 0.54}, "Lu": {"effective_coordination_number": 4.38, "oxygen_bond_angstrom": 2.176, "share_of_its_oxygens_on_Si": 0.44, "share_of_its_oxygens_on_Hf": 0.56}}, "Si_O_Si_bridges": 43, "oxygens_on_one_Si": 10, "O_O_bonds": 0}, "structure_from_the_learned_potentials": {"cell_angstrom": [10.5, 10.5, 30.0], "elements": "Si Si O O Si O Si O Si Si O O O O O O Si O O Si O O Si O O O O O Si O O O O Si O O Si Si O O Si O Si Si O O Si Si O O O O O O Si O O O O O O O Si O O Si O Si Si O O Si O O O Hf Hf O Hf Hf O Hf Hf O O O O O O Hf O O O O O O O O O Hf Hf O O O Hf Hf O O O Hf O O O O Hf O Hf O O Hf Hf O Hf Hf Hf Hf O O O O O Hf O Hf O O O O O Hf O O O Hf Lu Lu O O O Lu Lu O O O O Ba Lu O Ba O O Lu O", "tags": "1010111100011110001000011011000000011001111000111010100111000110000100011122122211121221221112212221211211121222212111221211212111222211212111221111111111111111111", "positions_angstrom": [[9.706, 6.366, 12.137], [3.743, 7.962, 6.53], [10.324, 9.759, 13.803], [6.683, 7.696, 8.425], [9.285, 9.238, 12.685], [1.261, 7.885, 9.832], [6.25, 9.852, 12.45], [2.695, 5.599, 9.626], [7.82, 4.75, 7.583], [2.595, 2.684, 7.86], [5.491, 1.182, 6.696], [0.553, 1.342, 11.31], [9.413, 2.782, 12.992], [5.954, 8.267, 12.882], [6.029, 10.004, 10.843], [7.615, 5.301, 9.102], [2.109, 6.927, 8.84], [10.08, 1.79, 8.696], [6.212, 6.883, 10.78], [6.416, 6.373, 9.31], [4.412, 10.348, 8.658], [3.906, 3.559, 8.179], [4.159, 0.345, 7.122], [1.67, 3.204, 12.855], [7.86, 10.015, 12.785], [9.396, 4.462, 7.42], [7.539, 4.115, 14.57], [4.157, 1.331, 10.865], [6.806, 7.455, 6.813], [1.114, 6.364, 7.708], [6.284, 1.548, 9.193], [2.072, 2.208, 9.296], [2.573, 7.153, 5.678], [4.028, 4.717, 9.3], [5.128, 5.672, 8.647], [0.124, 3.574, 10.675], [10.14, 8.086, 9.95], [6.64, 1.864, 7.628], [7.368, 5.939, 6.558], [3.779, 6.961, 12.126], [0.882, 10.495, 14.86], [2.774, 5.922, 14.721], [0.3, 2.778, 12.14], [9.496, 8.738, 6.885], [3.752, 9.564, 6.23], [1.523, 3.654, 7.186], [8.119, 3.758, 13.112], [0.57, 2.187, 9.883], [4.608, 4.28, 10.799], [0.493, 5.216, 5.49], [5.171, 0.203, 13.285], [6.892, 3.44, 7.35], [0.7, 6.093, 12.534], [9.544, 8.254, 8.446], [1.056, 6.641, 6.116], [9.494, 6.737, 10.585], [9.827, 9.202, 11.123], [8.65, 5.237, 12.62], [3.296, 7.754, 8.094], [2.926, 1.389, 6.969], [8.011, 1.134, 7.23], [2.148, 0.448, 13.958], [5.455, 4.079, 12.208], [10.473, 7.84, 5.933], [5.292, 7.533, 6.198], [9.605, 1.288, 7.202], [10.063, 10.273, 6.82], [5.186, 0.569, 9.92], [0.107, 3.94, 6.482], [7.954, 8.522, 6.343], [10.096, 2.412, 6.094], [5.368, 6.953, 12.132], [2.224, 0.516, 18.395], [8.193, 9.838, 20.293], [1.915, 4.004, 22.693], [8.635, 0.503, 24.075], [9.181, 4.912, 17.451], [4.633, 7.509, 22.499], [3.388, 0.505, 24.084], [6.049, 2.255, 22.974], [2.968, 8.328, 19.563], [1.518, 5.567, 16.261], [10.148, 3.794, 20.308], [9.886, 4.007, 22.488], [3.18, 2.594, 20.28], [9.884, 0.506, 22.492], [4.684, 2.259, 24.451], [5.942, 8.984, 20.976], [4.634, 0.509, 22.496], [0.802, 5.755, 22.974], [8.0, 6.44, 16.915], [7.663, 9.503, 16.498], [8.485, 4.818, 19.467], [9.883, 7.506, 22.489], [1.914, 7.507, 22.694], [6.044, 6.91, 15.381], [9.932, 2.258, 24.449], [7.492, 9.256, 24.498], [7.492, 5.751, 24.503], [4.742, 7.4, 20.297], [6.049, 9.255, 22.976], [0.727, 2.088, 20.843], [2.284, 3.799, 16.626], [2.241, 2.256, 24.51], [6.273, 0.384, 20.206], [2.7, 0.692, 20.36], [0.44, 5.721, 18.068], [2.242, 9.256, 24.509], [2.24, 7.217, 17.355], [3.386, 7.506, 24.086], [7.164, 0.505, 22.683], [4.634, 4.013, 22.499], [1.914, 0.505, 22.696], [9.989, 0.654, 18.305], [0.801, 2.255, 22.978], [4.435, 0.082, 19.635], [7.223, 3.127, 19.141], [5.821, 5.765, 20.914], [9.933, 9.252, 24.449], [8.638, 7.502, 24.075], [4.383, 4.133, 20.356], [7.491, 2.253, 24.498], [9.863, 0.465, 20.265], [2.834, 9.149, 17.67], [0.8, 9.255, 22.977], [1.312, 6.867, 19.433], [7.164, 4.005, 22.684], [10.097, 7.778, 19.576], [6.004, 2.346, 20.806], [0.039, 1.139, 15.674], [7.161, 7.503, 22.691], [3.386, 4.005, 24.085], [9.933, 5.753, 24.446], [8.637, 4.003, 24.074], [3.358, 5.813, 19.962], [0.708, 5.507, 20.832], [4.684, 5.756, 24.46], [10.478, 3.348, 18.389], [2.241, 5.756, 24.505], [6.482, 8.06, 16.971], [1.006, 9.874, 20.774], [6.288, 7.567, 18.932], [4.686, 9.258, 24.455], [6.047, 5.753, 22.982], [7.991, 6.226, 14.756], [2.551, 5.253, 12.772], [4.598, 8.963, 16.87], [8.694, 2.285, 20.371], [8.021, 3.211, 17.253], [3.471, 1.559, 12.774], [8.492, 0.874, 16.931], [5.452, 3.984, 18.667], [4.378, 3.476, 13.251], [6.948, 1.162, 18.502], [6.88, 3.298, 12.129], [5.021, 4.432, 16.013], [1.156, 2.03, 17.342], [1.626, 9.531, 15.983], [3.655, 8.531, 14.39], [10.098, 5.314, 15.613], [5.818, 5.553, 12.867], [8.198, 7.732, 20.36], [9.047, 7.618, 13.08]]}, "structure_after_r2SCAN": {"cell_angstrom": [10.5, 10.5, 30.0], "elements": "Si Si O O Si O Si O Si Si O O O O O O Si O O Si O O Si O O O O O Si O O O O Si O O Si Si O O Si O Si Si O O Si Si O O O O O O Si O O O O O O O Si O O Si O Si Si O O Si O O O Hf Hf O Hf Hf O Hf Hf O O O O O O Hf O O O O O O O O O Hf Hf O O O Hf Hf O O O Hf O O O O Hf O Hf O O Hf Hf O Hf Hf Hf Hf O O O O O Hf O Hf O O O O O Hf O O O Hf Lu Lu O O O Lu Lu O O O O Ba Lu O Ba O O Lu O", "tags": "1010111100011110001000011011000000011001111000111010100111000110000100011122122211121221221112212221211211121222212111221211212111222211212111221111111111111111111", "positions_angstrom": [[9.645, 6.188, 12.072], [3.743, 7.962, 6.53], [10.251, 9.468, 13.751], [6.683, 7.696, 8.425], [9.166, 9.035, 12.654], [1.25, 7.87, 9.834], [6.168, 9.757, 12.456], [2.69, 5.591, 9.602], [7.82, 4.75, 7.583], [2.595, 2.684, 7.86], [5.491, 1.182, 6.696], [0.571, 1.209, 11.259], [9.333, 2.525, 12.935], [5.823, 8.184, 12.871], [5.992, 9.969, 10.847], [7.615, 5.301, 9.102], [2.109, 6.927, 8.84], [10.08, 1.79, 8.696], [6.176, 6.886, 10.773], [6.416, 6.373, 9.31], [4.412, 10.348, 8.658], [3.906, 3.559, 8.179], [4.159, 0.345, 7.122], [1.602, 3.019, 12.914], [7.777, 9.865, 12.807], [9.396, 4.462, 7.42], [7.436, 3.888, 14.446], [4.151, 1.32, 10.863], [6.806, 7.455, 6.813], [1.114, 6.364, 7.708], [6.284, 1.548, 9.193], [2.072, 2.208, 9.296], [2.573, 7.153, 5.678], [4.028, 4.717, 9.3], [5.128, 5.672, 8.647], [0.12, 3.472, 10.738], [10.119, 7.999, 9.942], [6.64, 1.864, 7.628], [7.368, 5.939, 6.558], [3.75, 6.725, 12.148], [0.767, 10.282, 14.776], [2.609, 5.677, 14.752], [0.258, 2.587, 12.158], [9.496, 8.738, 6.885], [3.752, 9.564, 6.23], [1.523, 3.654, 7.186], [8.065, 3.54, 13.012], [0.58, 2.134, 9.887], [4.6, 4.22, 10.757], [0.493, 5.216, 5.49], [5.117, 0.132, 13.301], [6.892, 3.44, 7.35], [0.635, 5.987, 12.525], [9.544, 8.254, 8.446], [1.056, 6.641, 6.116], [9.519, 6.604, 10.514], [9.717, 9.079, 11.105], [8.639, 4.993, 12.494], [3.296, 7.754, 8.094], [2.926, 1.389, 6.969], [8.011, 1.134, 7.23], [2.023, 0.266, 13.868], [5.434, 3.957, 12.152], [10.473, 7.84, 5.933], [5.292, 7.533, 6.198], [9.605, 1.288, 7.202], [10.063, 10.273, 6.82], [5.188, 0.562, 9.925], [0.107, 3.94, 6.482], [7.954, 8.522, 6.343], [10.096, 2.412, 6.094], [5.334, 6.828, 12.13], [1.754, 0.126, 18.374], [7.754, 9.429, 20.108], [1.445, 3.584, 22.512], [8.164, 0.082, 23.894], [8.856, 4.525, 17.269], [4.163, 7.088, 22.318], [2.918, 0.085, 23.903], [5.578, 1.834, 22.793], [2.592, 7.958, 19.536], [1.231, 5.287, 16.21], [9.741, 3.397, 20.143], [9.415, 3.587, 22.308], [2.777, 2.167, 20.132], [9.414, 0.086, 22.312], [4.214, 1.838, 24.27], [5.466, 8.596, 20.798], [4.163, 0.088, 22.316], [0.331, 5.335, 22.794], [7.653, 6.061, 16.775], [7.367, 9.137, 16.325], [8.108, 4.42, 19.274], [9.412, 7.086, 22.309], [1.444, 7.087, 22.514], [5.744, 6.648, 15.224], [9.462, 1.837, 24.268], [7.022, 8.836, 24.318], [7.021, 5.33, 24.323], [4.344, 6.973, 20.138], [5.578, 8.835, 22.796], [0.315, 1.657, 20.664], [1.991, 3.511, 16.572], [1.771, 1.835, 24.329], [5.843, -0.03, 19.982], [2.297, 0.277, 20.299], [0.109, 5.329, 17.96], [1.772, 8.835, 24.328], [1.822, 6.989, 17.306], [2.916, 7.085, 23.905], [6.693, 0.084, 22.502], [4.164, 3.592, 22.318], [1.443, 0.085, 22.515], [9.597, 0.298, 18.132], [0.331, 1.834, 22.797], [4.003, -0.316, 19.359], [6.839, 2.734, 18.969], [5.394, 5.32, 20.744], [9.463, 8.831, 24.268], [8.167, 7.081, 23.895], [3.958, 3.73, 20.17], [7.02, 1.832, 24.317], [9.438, 0.045, 20.077], [2.581, 8.857, 17.668], [0.33, 8.834, 22.797], [0.884, 6.55, 19.322], [6.694, 3.585, 22.503], [9.624, 7.38, 19.372], [5.584, 1.91, 20.612], [-0.151, 0.9, 15.531], [6.69, 7.083, 22.51], [2.916, 3.584, 23.904], [9.462, 5.332, 24.265], [8.166, 3.582, 23.893], [2.943, 5.397, 19.757], [0.264, 5.129, 20.672], [4.213, 5.336, 24.28], [10.081, 2.974, 18.217], [1.77, 5.335, 24.324], [6.199, 7.702, 16.858], [0.54, 9.407, 20.631], [5.933, 7.138, 18.797], [4.215, 8.837, 24.274], [5.576, 5.332, 22.801], [7.749, 6.006, 14.611], [2.459, 5.072, 12.795], [4.324, 8.586, 16.818], [8.291, 1.892, 20.198], [7.634, 2.842, 17.08], [3.406, 1.43, 12.775], [8.136, 0.549, 16.749], [5.061, 3.58, 18.503], [4.327, 3.392, 13.189], [6.574, 0.766, 18.302], [6.818, 3.112, 12.018], [4.759, 4.173, 15.943], [0.868, 1.708, 17.264], [1.512, 9.349, 15.904], [3.485, 8.322, 14.349], [9.846, 5.061, 15.487], [5.901, 5.425, 12.78], [7.775, 7.3, 20.237], [8.884, 7.409, 12.971]]}, "run_times": ["melt and quench of 2 cells with the learned potential PET-MAD, 64 runs (163 atoms): 1,997 to 6,034 s each on 4 vCPUs (AMD EPYC, Intel Xeon).", "r²SCAN relaxation, 128 runs (163 atoms): 150 to 2,032 s each on 16 vCPUs (AMD EPYC, Intel Xeon).", "HSE06 single point, 4 runs (163 atoms): 460 to 1,134 s each on 16 vCPUs (AMD EPYC, Intel Xeon)."]}